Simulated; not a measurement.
{"material": "amorphous Nb₀.₉Hf₀.₁O₂.₄₅ on Ge", "family": "amorphous insulators on silicon, germanium and other cubic channels", "design": {"channel": "Ge", "host": "Nb", "guest": "Hf", "share": 0.1, "nitrogen": 0}, "what": "one cell of amorphous Nb₀.₉Hf₀.₁O₂.₄₅", "formula": "Hf3Nb26O71", "method": "Quenched from the melt with the learned potential PET-MAD, which also gave the vibrations, and relaxed with its cell in r²SCAN (our DFT code). The gap with vibrations is from one snapshot, so its difference from the gap at rest is noisy. A gap is at Γ. It passes over one filled level for every 20 anions, and up to as many empty ones that are spread over fewer than ten atoms. The number of empty levels that are passed over is 0 in r²SCAN, 0 in HSE06, and in dielectric-dependent PBE0 0 at rest and 1 in the snapshot. So those four gaps may not all end on the same level. With no empty level passed over in each, and the same filled ones, the gaps would be 3.48, 4.50, 5.16 and 4.77 eV. Our DFT code is version 0.2.0, and VASP is version 6.6.1, in our patched build r10. PET-MAD gives forces in two ways, as the gradient of its energy and by a quicker direct prediction, which needn't agree with it. This cell was quenched with the gradient, and the glasses in the method's own check against measurements with the direct forces. The optical permittivity is from r²SCAN in VASP.", "check_against_measurements": {"summary": "This method failed its check, against internal photoemission from one group on 12 channels and photoemission from seven groups on silicon. Between channels, a change in the insulator's conduction edge over the channel's valence edge was 0.68 eV off (root mean square), where 0.5 was allowed and predicting no change gives 0.70. A change of insulator was 0.69 eV off for electrons, against 0.64, and 0.87 for holes, against 0.92. Without silica, both were about twice as far off as predicting no change. Against internal photoemission, the conduction edges of insulators other than silica lay 0.5 eV too low on silicon, on average, and 0.5 eV too high on germanium. Barriers for holes were 0.7 eV too high on average, and Al₂O₃'s and HfO₂'s on silicon 0.9 to 2.3 eV too high. Nine of the alloy channels weren't compared, SiGe among them. The channel's gap, which the barrier for electrons subtracts, is unchecked, as are the density, the permittivity and the bonds.", "properties": {}}, "caveats": ["By our own rule, a cell is partly crystallised if its cations' strongest Bragg peak is over half a perfect crystal's. Glassy ones have 0.15 to 0.4 of it, and some lie between.", "The hybrid's gaps of these glasses can miss those of real films by about 2 eV either way. Silica's is 9.9 eV against a measured 8.9 (Afanas'ev and Stesmans, 2000)."], "quench_ps": 13.8, "partly_crystallised": false, "density_g_cm3": 4.265, "optical_permittivity_zz": 4.194, "gap_ev": {"r2scan": 3.48, "hse06": 4.497, "dielectric_dependent_pbe0": 5.156, "dielectric_dependent_pbe0_with_vibrations": 4.963}, "cations": {"Hf": {"anions_around": 6.0, "median_bond_angstrom": 2.108}, "Nb": {"anions_around": 5.308, "median_bond_angstrom": 1.944}}, "largest_force_left_ev_angstrom": 0.028, "structure_from_learned_potential": {"lattice_angstrom": [[11.774, 0.0, 0.0], [0.0, 11.774, 0.0], [0.0, 0.0, 11.774]], "sites_fractional": [["Hf", 0.3872, 0.8426, 0.5967], ["Nb", 0.6215, 0.2456, 0.336], ["Hf", 0.5832, 0.6297, 0.1042], ["Nb", 0.8286, 0.0714, 0.6845], ["Nb", 0.0937, 0.4737, 0.4926], ["O", 0.8644, 0.7412, 0.866], ["O", 0.4401, 0.8857, 0.2484], ["Nb", 0.8774, 0.046, 0.103], ["O", 0.8781, 0.6603, 0.117], ["O", 0.9072, 0.9208, 0.713], ["O", 0.7795, 0.6173, 0.4086], ["O", 0.5208, 0.5437, 0.8594], ["O", 0.4449, 0.4497, 0.638], ["Nb", 0.2363, 0.842, 0.8402], ["O", 0.2354, 0.1825, 0.9943], ["O", 0.2069, 0.8198, 0.287], ["O", 0.7104, 0.0926, 0.5853], ["O", 0.4454, 0.1675, 0.0885], ["O", 0.0917, 0.3359, 0.5798], ["O", 0.8078, 0.7348, 0.605], ["O", 0.6345, 0.7565, 0.7759], ["O", 0.6277, 0.8284, 0.4151], ["Nb", 0.4176, 0.4682, 0.2465], ["O", 0.5335, 0.272, 0.4885], ["Nb", 0.5414, 0.0012, 0.7686], ["O", 0.2799, 0.0786, 0.2437], ["Nb", 0.7834, 0.8014, 0.7472], ["Nb", 0.3926, 0.5769, 0.5405], ["O", 0.9685, 0.5584, 0.9578], ["O", 0.5413, 0.7388, 0.9881], ["O", 0.645, 0.1838, 0.1842], ["O", 0.1117, 0.9775, 0.7906], ["O", 0.8954, 0.1874, 0.1692], ["O", 0.9935, 0.1871, 0.3785], ["O", 0.102, 0.7682, 0.8903], ["Nb", 0.1374, 0.0794, 0.9142], ["Nb", 0.8341, 0.7982, 0.1998], ["O", 0.7888, 0.4664, 0.7824], ["O", 0.8077, 0.9781, 0.4275], ["O", 0.6262, 0.3156, 0.7178], ["Nb", 0.8606, 0.4842, 0.0553], ["O", 0.9244, 0.8575, 0.0631], ["O", 0.125, 0.2474, 0.1744], ["O", 0.0167, 0.7815, 0.5618], ["O", 0.5325, 0.6088, 0.2747], ["Nb", 0.9209, 0.6874, 0.484], ["Nb", 0.6503, 0.9785, 0.4712], ["Nb", 0.4932, 0.685, 0.8394], ["O", 0.9286, 0.4227, 0.1846], ["O", 0.4284, 0.6883, 0.6766], ["Nb", 0.3, 0.1971, 0.1392], ["O", 0.3935, 0.487, 0.409], ["O", 0.4528, 0.5214, 0.1017], ["Nb", 0.6342, 0.6705, 0.387], ["O", 0.7574, 0.0886, 0.0063], ["O", 0.4107, 0.9067, 0.7703], ["O", 0.007, 0.0643, 0.9966], ["O", 0.1221, 0.2018, 0.8031], ["O", 0.5483, 0.3764, 0.2746], ["Nb", 0.1572, 0.6736, 0.2575], ["Nb", 0.3204, 0.9346, 0.3154], ["O", 0.8398, 0.3523, 0.9726], ["O", 0.2464, 0.9582, 0.9517], ["O", 0.3277, 0.3382, 0.2081], ["O", 0.6912, 0.7293, 0.2117], ["O", 0.5507, 0.0404, 0.9227], ["Nb", 0.6062, 0.1565, 0.0307], ["O", 0.2745, 0.5775, 0.2436], ["Nb", 0.0041, 0.2899, 0.252], ["O", 0.327, 0.264, 0.6594], ["O", 0.9522, 0.077, 0.5837], ["O", 0.7075, 0.5249, 0.0643], ["O", 0.179, 0.0812, 0.6002], ["O", 0.5589, 0.6073, 0.5055], ["O", 0.771, 0.9463, 0.1815], ["O", 0.5487, 0.929, 0.5995], ["O", 0.9612, 0.543, 0.5495], ["O", 0.225, 0.8433, 0.6699], ["O", 0.0818, 0.9557, 0.4485], ["Nb", 0.7491, 0.3348, 0.8289], ["Nb", 0.4934, 0.2994, 0.6347], ["Hf", 0.0699, 0.9364, 0.6239], ["O", 0.2252, 0.5358, 0.5519], ["O", 0.975, 0.9946, 0.2415], ["O", 0.9097, 0.7817, 0.3393], ["O", 0.5814, 0.0795, 0.3798], ["O", 0.0973, 0.6891, 0.1137], ["O", 0.8376, 0.2045, 0.7706], ["O", 0.0643, 0.622, 0.3813], ["Nb", 0.9825, 0.7174, 0.9886], ["Nb", 0.1783, 0.2223, 0.656], ["O", 0.6253, 0.283, 0.9466], ["Nb", 0.9603, 0.0315, 0.3916], ["O", 0.3524, 0.9528, 0.4686], ["O", 0.4976, 0.1347, 0.7107], ["O", 0.3569, 0.7218, 0.4782], ["O", 0.0856, 0.3962, 0.3547], ["O", 0.33, 0.725, 0.8808], ["O", 0.7584, 0.2804, 0.3729], ["O", 0.7124, 0.9644, 0.7652]]}, "structure_after_r2scan": {"lattice_angstrom": [[11.419, 0.149, 0.191], [0.149, 11.666, -0.045], [0.191, -0.045, 11.95]], "sites_fractional": [["Hf", 0.405, 0.8482, 0.5931], ["Nb", 0.6353, 0.2649, 0.3291], ["Hf", 0.5754, 0.618, 0.1023], ["Nb", 0.8399, 0.0792, 0.6807], ["Nb", 0.0812, 0.4757, 0.5089], ["O", 0.8666, 0.7347, 0.8564], ["O", 0.4298, 0.8938, 0.2501], ["Nb", 0.8739, 0.0332, 0.1086], ["O", 0.8601, 0.6483, 0.0852], ["O", 0.9179, 0.922, 0.7083], ["O", 0.7776, 0.6571, 0.3983], ["O", 0.5415, 0.5429, 0.8414], ["O", 0.4551, 0.4569, 0.6337], ["Nb", 0.2406, 0.8458, 0.8302], ["O", 0.2115, 0.1791, 0.0169], ["O", 0.206, 0.8063, 0.2874], ["O", 0.728, 0.0974, 0.5763], ["O", 0.4289, 0.1577, 0.0975], ["O", 0.0959, 0.3363, 0.5917], ["O", 0.8076, 0.7395, 0.6093], ["O", 0.6274, 0.7931, 0.7823], ["O", 0.5996, 0.8379, 0.4142], ["Nb", 0.3959, 0.4735, 0.2485], ["O", 0.5662, 0.2824, 0.4917], ["Nb", 0.5473, 0.0035, 0.7733], ["O", 0.2626, 0.0752, 0.2592], ["Nb", 0.7908, 0.8117, 0.7459], ["Nb", 0.3843, 0.5808, 0.5413], ["O", 0.9885, 0.5439, 0.9483], ["O", 0.5383, 0.7262, 0.9861], ["O", 0.6348, 0.1947, 0.1833], ["O", 0.1183, 0.9824, 0.7848], ["O", 0.8849, 0.1734, 0.173], ["O", 0.9642, 0.1705, 0.3784], ["O", 0.1044, 0.7668, 0.8787], ["Nb", 0.1347, 0.0797, 0.9163], ["Nb", 0.836, 0.7802, 0.1878], ["O", 0.7909, 0.473, 0.856], ["O", 0.824, 0.9465, 0.433], ["O", 0.6483, 0.3347, 0.7192], ["Nb", 0.8554, 0.4675, 0.0294], ["O", 0.9145, 0.8491, 0.0576], ["O", 0.1069, 0.2526, 0.2026], ["O", 0.0076, 0.8075, 0.5298], ["O", 0.506, 0.6196, 0.2678], ["Nb", 0.9208, 0.6926, 0.4752], ["Nb", 0.663, 0.9815, 0.4685], ["Nb", 0.5031, 0.6855, 0.8331], ["O", 0.9252, 0.4208, 0.1647], ["O", 0.4428, 0.6918, 0.6693], ["Nb", 0.2772, 0.1941, 0.1584], ["O", 0.3764, 0.4923, 0.4108], ["O", 0.4417, 0.5097, 0.102], ["Nb", 0.6151, 0.6831, 0.3731], ["O", 0.7387, 0.0629, 0.0243], ["O", 0.4035, 0.9198, 0.7606], ["O", 0.9935, 0.0565, 0.9874], ["O", 0.1395, 0.2065, 0.8101], ["O", 0.543, 0.3871, 0.2838], ["Nb", 0.129, 0.6779, 0.2549], ["Nb", 0.308, 0.9322, 0.3305], ["O", 0.8412, 0.3131, 0.9848], ["O", 0.2457, 0.9576, 0.948], ["O", 0.3198, 0.332, 0.2261], ["O", 0.6828, 0.7187, 0.2048], ["O", 0.538, 0.0333, 0.9264], ["Nb", 0.5904, 0.1476, 0.0379], ["O", 0.2449, 0.5662, 0.2411], ["Nb", 0.9681, 0.2976, 0.2659], ["O", 0.3464, 0.267, 0.6564], ["O", 0.9691, 0.0773, 0.5808], ["O", 0.6989, 0.4993, 0.0707], ["O", 0.1979, 0.0847, 0.6058], ["O", 0.5599, 0.5989, 0.4866], ["O", 0.7761, 0.9319, 0.2043], ["O", 0.5654, 0.9385, 0.6033], ["O", 0.9497, 0.5557, 0.5669], ["O", 0.231, 0.8375, 0.6614], ["O", 0.1201, 0.9687, 0.4393], ["Nb", 0.7475, 0.3278, 0.8479], ["Nb", 0.5151, 0.3089, 0.6353], ["Hf", 0.0869, 0.9413, 0.616], ["O", 0.2175, 0.5407, 0.5675], ["O", 0.9932, 0.9857, 0.2344], ["O", 0.9505, 0.7529, 0.3], ["O", 0.6123, 0.0938, 0.3791], ["O", 0.0879, 0.6926, 0.1061], ["O", 0.849, 0.211, 0.771], ["O", 0.067, 0.6136, 0.4003], ["Nb", 0.9864, 0.7017, 0.9736], ["Nb", 0.1938, 0.2264, 0.663], ["O", 0.6161, 0.2689, 0.9437], ["Nb", 0.9763, 0.015, 0.3834], ["O", 0.3671, 0.9597, 0.4712], ["O", 0.5236, 0.1455, 0.7202], ["O", 0.3607, 0.7275, 0.4771], ["O", 0.0364, 0.3936, 0.38], ["O", 0.3349, 0.7237, 0.8699], ["O", 0.7813, 0.3138, 0.3355], ["O", 0.7238, 0.982, 0.7683]]}, "run_times": ["r²SCAN and HSE06 on the channel's crystal in our DFT code (8 atoms): 44 s on 16 vCPUs (Intel Xeon).", "melt and quench of the insulator on the channel with PET-MAD, 10 runs (228 atoms): 1,002 to 1,416 s each on 16 vCPUs (AMD EPYC).", "r²SCAN relaxation of the stack in our DFT code, 10 runs (228 atoms): 453 to 1,365 s each on 16 vCPUs (AMD EPYC, Intel Xeon).", "melt, quench and vibrations of the glass with PET-MAD, on its energy's gradient, 6 runs (100 atoms): 2,597 to 3,628 s each on 4 vCPUs (AMD EPYC, Intel Xeon).", "r²SCAN relaxation of the glass in our DFT code, 6 runs (100 atoms): 145 to 1,783 s each on 16 vCPUs (AMD EPYC, Intel Xeon).", "levels of the glass in our DFT code, once with HSE06 and twice with dielectric-dependent PBE0, 6 runs (100 atoms): 257 to 800 s each on 16 vCPUs (AMD EPYC, Intel Xeon)."]}